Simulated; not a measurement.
{"formula": "Y4MgV3O12", "space_group": "P-1", "property": "electronic permittivity and Born charges", "method": {"name": "HSE06 perturbation theory, with the ions held, on the structure from r²SCAN+U (U = 1 eV on V), in its magnetic order", "program": "dft", "known_error": "In our tests of HSE06 on 15 magnetic insulators, beside four in which it gave no value or didn't finish, the electronic permittivity was typically 6% from the measured one, and no crystal's mean error was much over 10%, except in two compounds of Eu, whose values were 20 and 51% too high."}, "notes": ["The indices and the reflectance, at normal incidence, hold well below the gap and above the vibrations, and the polarisability is by Clausius and Mossotti's relation. A single permittivity is a mean over directions, and the single index and the reflectance follow from the mean electronic permittivity. The principal indices are listed lowest first, and the birefringence is their spread.", "Tensors have x along a and y in the plane of a and b, and a Born tensor is that of the atom at its site's listed position, with a row for each direction of the field. An element's sites are numbered in the structure's order.", "The structure's stability wasn't tested in HSE06.", "The remaining notes are on the crystal's structure and ground state.", "In our tests on oxides, the gap in r²SCAN with a U missed measured ones by 0.5 eV on average, and was about as often too wide as too narrow.", "r²SCAN+U can choose the wrong magnetic order, or give one to a crystal that really has none."], "caution": "Some of these results are doubtful; see the notes after them.", "structure": {"cell": {"a": 5.261, "b": 5.584, "c": 7.62, "alpha": 90.12, "beta": 89.83, "gamma": 91.22}, "sites": [["Y", "2i", 0.0254, 0.5736, 0.7508], ["Y", "2i", 0.4916, 0.0635, 0.7498], ["Mg", "1a", 0, 0, 0], ["V", "1b", 0, 0, 0.5], ["V", "1e", 0.5, 0.5, 0], ["V", "1h", 0.5, 0.5, 0.5], ["O", "2i", 0.1065, 0.0422, 0.2535], ["O", "2i", 0.1916, 0.3038, 0.558], ["O", "2i", 0.2088, 0.3161, 0.9464], ["O", "2i", 0.3145, 0.7988, 0.556], ["O", "2i", 0.3158, 0.7968, 0.943], ["O", "2i", 0.3841, 0.5414, 0.2451]], "relaxed_in": "r²SCAN+U (U = 1 eV on V)", "starting_structure": "a guess, made by putting other elements into another crystal's structure, and relaxing or resizing it with learned potentials"}, "values": {"electronic_permittivity": 4.55, "refractive_index": 2.13, "principal_refractive_indices": [2.107, 2.117, 2.172], "birefringence": 0.065, "reflectance_below_the_gap": 0.131, "electronic_polarisability_Å3_per_formula_unit": 28.9, "electronic_permittivity_tensor": [[4.57, 0.12, 0.01], [0.12, 4.62, 0], [0.01, 0, 4.44]], "born_charges_e": [{"site": "Y1", "mean": 3.83, "tensor": [[4.36, -0.34, 0.08], [-0.05, 3.53, -0.04], [-0.01, -0.25, 3.6]]}, {"site": "Y2", "mean": 3.87, "tensor": [[3.62, 0.12, 0.12], [0.15, 4.31, 0.05], [-0.12, 0.19, 3.67]]}, {"site": "Mg", "mean": 2.39, "tensor": [[2.43, 0.32, -0.26], [-0.05, 2.52, 0.08], [0.17, 0.13, 2.23]]}, {"site": "V1", "mean": 3.43, "tensor": [[3.14, 0.7, -0.03], [0.52, 3.76, -0.01], [-0.18, 0.03, 3.4]]}, {"site": "V2", "mean": 4.97, "tensor": [[5.13, 0.45, 0.17], [0.13, 4.71, 0.23], [0.25, 0.22, 5.06]]}, {"site": "V3", "mean": 3.53, "tensor": [[3.66, -0.12, -0.29], [0.12, 3.88, 0.03], [-0.04, -0.14, 3.07]]}, {"site": "O1", "mean": -2.44, "tensor": [[-2.52, 0.27, 0.33], [0.37, -2.22, 0.19], [0.3, 0.15, -2.59]]}, {"site": "O2", "mean": -2.51, "tensor": [[-2.67, -0.72, -0.14], [-0.72, -2.98, -0.27], [0.06, -0.16, -1.88]]}, {"site": "O3", "mean": -2.54, "tensor": [[-3.1, -0.51, -0.23], [-0.55, -2.36, -0.17], [-0.33, -0.1, -2.16]]}, {"site": "O4", "mean": -2.43, "tensor": [[-2.5, 0.55, 0.08], [0.47, -2.87, -0.2], [0.07, -0.21, -1.93]]}, {"site": "O5", "mean": -2.45, "tensor": [[-2.19, 0.27, -0.27], [0.32, -3.02, 0.38], [-0.37, 0.38, -2.15]]}, {"site": "O6", "mean": -2.49, "tensor": [[-2.2, -0.33, 0.23], [-0.35, -1.83, -0.1], [0.31, -0.12, -3.44]]}]}, "ground_state": {"method": "r²SCAN+U", "program": "dft", "energy_above_hull_meV_per_atom": 1, "magnetic_order": "antiferromagnetic"}, "notes_on_the_results": {"notes": ["Where the gap without exact exchange is narrow or closed, as it is here, HSE06's electronic permittivity can be far off."]}, "run_times": {"this_property": ["HSE06 single point (40 atoms, 16 k-points, spin-polarised): 47 min on 16 vCPUs (AMD EPYC).", "HSE06 DFPT permittivity and Born charges with their ground state (40 atoms, 16 k-points, further k-points of its own for the field's response, spin-polarised): 15 min on 32 vCPUs (AMD EPYC).", "Together these used 21 vCPU-hours."]}}